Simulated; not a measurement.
{"material": "amorphous Ta₇₅Ba₂₅ oxide", "family": "amorphous high-κ oxides", "design": {"base": "Ta", "second": "Ba", "second_percent": 25, "third": null, "third_percent": 0, "fourth": null, "fourth_percent": 0, "nitrogen": 0}, "nominal_atomic_percent": {"Ba": 8.0, "O": 68.0, "Ta": 24.0}, "method": "The learned potential PET-MAD-S 1.6 cooled 6 melts of about 100 atoms (starting temperature 4200 to 4400 K) at 92 to 97 K/ps, with its pressure corrected to DFT's, to 45% of their starting temperature, and then to 300 K in a few ps. r²SCAN+rVV10 then relaxed each glass's atoms and volume at 0 K. Springs kept the hot anions from pairing. So fast a quench leaves more disorder than a real glass has, and the composition may really crystallise or unmix. VASP then calculated the cells in r²SCAN+rVV10 at one k-point, without spin. A cell counts as relaxed if no force is over 0.15 eV/Å. A learned potential proposes how the ions follow a strain or a field, and directions in which it slides are pinned. That can leave one cell's modulus a fifth too high. The moduli are Voigt's averages, an upper bound. Neighbours are counted within 1.32 times the cation's usual distance to its three nearest anions, and their means are over the cations. The mean bond length averages each kind of bond's median. The formation energy is from the elements' crystals and molecules, whose runs had their own cutoff and k-meshes, with no correction. The electrons' responses are plain r²SCAN's. The spectrum is of independent electrons on a finer mesh, with the empty bands raised by HSE06's shift. Tauc's line is fitted where α is 30,000 to 200,000 per cm, and no gap is given where it ends well below the cells' lowest transitions. The index is at 633 nm, from ε∞ in a finite field, with that spectrum's dispersion.", "check_against_measurements": {"summary": "Against measurements on dense films and bulk glasses of oxides and oxynitrides, this method's mean error, and its root-mean-square error in a change, were: density 1% low and 5% (45 cases); Young's modulus 18% low and 21% (29 cases); index 1% high and 3% (34 cases); dielectric constant κ 3% low and 37% (76 cases); Tauc gap 13% low and 23% (31 cases, and 1 with no value). Over amorphous materials of all sorts, they were 1% high and 2% for 50 bond lengths, and 1% high and 13% for 53 coordination numbers. No formation energy or thermal conductivity was compared.", "properties": {"density": {"bar": "met", "least_change_taken_as_resolved": "12%"}, "Young's modulus": {"bar": "missed, with an error in a change of 21% (23% among films), against a bar of 11% and 64% for predicting no change", "least_change_taken_as_resolved": "26%"}, "refractive index": {"bar": "missed, with an error in a change of 4.1% among films, against a bar of 3.5% and 19% for predicting no change", "least_change_taken_as_resolved": "7%"}, "dielectric constant κ": {"bar": "missed, with an error in a change of 37% (45% among films), against a bar of 15% and 90% for predicting no change", "least_change_taken_as_resolved": "57%"}, "Tauc gap": {"bar": "missed, with an error in a change of 23%, against a bar of 9% and 39% for predicting no change", "least_change_taken_as_resolved": "26%"}, "mean bond length": {"bar": "missed, with an error in a change of 2.7% among films, against a bar of 2% and 22% for predicting no change", "least_change_taken_as_resolved": "4%"}, "mean coordination number": {"bar": "missed, with an error in a change of 13% (15% among films), against a bar of 10% and 69% for predicting no change", "least_change_taken_as_resolved": "17%"}}}, "density_g_per_cm3": {"mean": 7.018, "standard_error": 0.102, "cells": 6}, "youngs_modulus_gpa": {"mean": 65.679, "standard_error": 3.515, "cells": 6}, "refractive_index": {"mean": 1.979, "standard_error": 0.025, "cells": 4}, "static_dielectric_constant": {"mean": 16.529, "standard_error": 1.724, "cells": 4}, "tauc_gap_ev": {"mean": 4.94, "standard_error": 0.025, "cells": 4}, "mean_coordination": {"mean": 6.234, "standard_error": 0.067, "cells": 6}, "mean_bond_length_angstrom": {"mean": 2.238, "standard_error": 0.009, "cells": 6}, "formation_energy_ev_per_atom": {"mean": -3.151, "standard_error": 0.007, "cells": 6}, "reuss_lower_bound_on_youngs_modulus_gpa": 48.046, "neighbours": {"Ba": {"O": {"number": 8.146, "median_distance_angstrom": 2.792}}, "O": {"Ba": {"number": 0.958, "median_distance_angstrom": 2.792}, "Ta": {"number": 1.975, "median_distance_angstrom": 1.969}}, "Ta": {"O": {"number": 5.597, "median_distance_angstrom": 1.969}}}, "spectrum": {"note": "Near and below the gap it includes the defect states that so fast a quench leaves.", "photon_energy_ev": [3.9, 4.4, 4.9, 5.4, 5.9, 6.4, 6.9, 7.4, 7.9], "epsilon_2": [0.0, 0.0, 0.028, 0.559, 2.122, 3.664, 4.429, 4.565, 4.458]}, "notes_on_the_results": {"remarks": ["HSE06's highest filled and lowest empty levels at Γ, which may be a defect's, lie 4.71, 4.76, 4.98, 4.79 eV apart in the cells. It puts the six levels on each side of the gap 1.05 eV further apart, on average, than r²SCAN does.", "Tauc's line is fitted to the cells' mean r²SCAN spectrum of independent electrons, raised by that much, where α is 30,000 to 200,000 cm⁻¹. α first reaches 10,000 cm⁻¹ at 5.10 eV and 100,000 cm⁻¹ at 5.55 eV.", "The cells' own indices are 2.007, 1.928, 1.945, 2.035, and those cells' mean density is 7.006 g/cm³."]}, "run_times": ["melt and quench on the learned potential PET-MAD-S 1.6 (with VASP's single points, to correct its pressure), 6 runs (100 atoms): 7,286 to 10,994 s each on 4 vCPUs (AMD EPYC).", "r²SCAN+rVV10 relaxation in VASP, 6 runs (100 atoms): 743 to 3,714 s each on 16 vCPUs (AMD EPYC, Intel Xeon).", "r²SCAN response to a field in VASP, 4 runs (100 atoms): 1,160 to 3,795 s each on 16 vCPUs (AMD EPYC, Intel Xeon).", "r²SCAN+rVV10 force constants in VASP, 4 runs (100 atoms): 911 to 1,500 s each on 16 vCPUs (AMD EPYC, Intel Xeon).", "r²SCAN+rVV10 elastic constants in VASP, 6 runs (100 atoms): 842 to 1,855 s each on 16 vCPUs (AMD EPYC, Intel Xeon).", "HSE06 levels in VASP, 4 runs (100 atoms): 293 to 529 s each on 16 vCPUs (AMD EPYC, Intel Xeon).", "r²SCAN optical spectrum in VASP, 4 runs (100 atoms): 1,030 to 1,357 s each on 16 vCPUs (AMD EPYC)."]}